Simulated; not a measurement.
{"formula": "Mn2TiTe6", "space_group": "C2/m", "property": "lattice thermal conductivity", "of": {"temperature_K": 300}, "method": {"name": "the phonons' Boltzmann equation with three-phonon, four-phonon and isotope scattering but none by electrons or spins, and wave-like tunnelling between branches, on forces from r²SCAN+rVV10", "program": "The DFT code, phono3py 4.13 and FourPhonon 1.3, with our own scripts for the force constants", "known_error": "In our test on six metals, against the lattice's part in published calculations that have the electrons' scattering, three came within 15% and three were about 2 to 4 times too high, and four carbides and nitrides that we checked for their high values were 4 to 9 times too high."}, "notes": ["The crystal is taken as perfectly ordered, and any mixing of its elements on one kind of site, as in a solid solution, would usually lower the conductivity, and greatly if their masses differ widely.", "The conductivity is a mean over directions, for the perfect lattice as it is at 0 K, whether or not that survives to this temperature.", "The force constants were fitted to the forces in 158 randomly displaced supercells, without the long-range forces of Born charges, which need a gap.", "Across weak bonds the value is the least sure: in three layered crystals, other random supercells moved it by 11 to 24%, and the ratio of the best direction to the worst by up to 37%.", "The forces are those of the ferromagnetic state that was calculated, at 0 K. Heat that the spins carry is left out, and so is their scattering of phonons. That scattering would lower the lattice's part, above all where the spins are disordered.", "The strongest bonds set the cubic forces' share, which says little of a loosely held atom.", "The carriers' medians are weighted by the heat that each mode carries, and that of the free path needn't be the product of the other two. These medians follow whichever modes still carry the heat, so more scattering can raise them.", "The carriers' speed along a direction is only its part that way, and the figures that name no direction are of the mean.", "Branches are counted from the lowest at each wavevector.", "The phonons' mesh has 918 wavevectors, and a listed mode's share of the heat is that of all its equivalent wavevectors together. The modes nearest Γ also stand for the longer waves that the mesh misses, so their shares, and those of the lowest frequencies, depend on the mesh.", "Tunnelling between branches is in the conductivity, and is left out of the shares of the heat and of the medians.", "An element's sites are numbered in the order in which the structure lists them.", "The heat capacity and the diffusivity too are the vibrations' alone.", "The supercells' electrons are smeared by 0.2 eV, which weakens any anomaly that comes from the Fermi surface.", "Wavevectors q are in the reciprocal axes of the conventional cell.", "The values leave out spin–orbit coupling.", "The remaining notes are on the crystal's structure and ground state.", "r²SCAN+rVV10 can give a metal moments that are too large, or that the real one lacks, and can choose the wrong order."], "caution": "Some of these results are doubtful; see the notes after them.", "values": {"conductivity_W_per_m_K": 2.9, "conductivity_by_axis_W_per_m_K": {"a": 1.8, "b": 4.9, "c": 1.4}, "principal_conductivities_W_per_m_K": [0.83, 3.1, 4.9], "isotopically_pure_conductivity_W_per_m_K": 3.0, "conductivity_in_100_nm_grains_W_per_m_K": 2.1, "conductivity_by_axis_within_one_100_nm_grain_W_per_m_K": {"a": 1.2, "b": 3.6, "c": 0.98}, "frequency_below_which_heat_is_carried_in_100_nm_grains_cm-1": {"50%": 41, "90%": 79}, "percent_of_heat_by_the_lowest_three_branches_in_100_nm_grains": 59, "lattice_thermal_diffusivity_mm2_per_s": 2.0, "isochoric_heat_capacity_MJ_per_m3_K": 1.45, "heat_carriers": {"median_free_path_nm": 31, "median_speed_km_per_s": 1.5, "median_lifetime_ps": 19, "percent_of_heat_capacity_that_carries_half_the_heat": 2.3}, "heat_carriers_along_the_best_direction": {"median_speed_km_per_s": 1.3, "median_lifetime_ps": 14, "percent_of_heat_capacity_that_carries_half_the_heat": 2.5}, "heat_carriers_along_the_worst_direction": {"median_speed_km_per_s": 0.94, "median_lifetime_ps": 34, "percent_of_heat_capacity_that_carries_half_the_heat": 0.32}, "frequency_below_which_heat_is_carried_cm-1": {"50%": 33, "90%": 72}, "percent_of_heat_by_frequency_cm-1": {"0 to 10": 5, "10 to 20": 17, "20 to 30": 23, "30 to 40": 15, "40 to 50": 10, "50 to 60": 9, "60 to 70": 9, "70 to 80": 5, "80 to 90": 2, "over 90": 5}, "percent_of_heat_by_branch": {"1": 20, "2": 23, "3": 25, "4": 7, "5": 6, "6": 4, "7 to 27": 14}, "modes_that_carry_the_most_heat": [{"branch": 3, "at": "q = (1/3, 1/17, 0)", "equivalent_wavevectors": 4, "frequency_cm-1": 25, "speed_km_per_s": 2.9, "lifetime_ps": 51, "percent_of_heat": 2.0}, {"branch": 3, "at": "q = (0, 0, 1/9)", "equivalent_wavevectors": 2, "frequency_cm-1": 13, "speed_km_per_s": 2.9, "lifetime_ps": 110, "percent_of_heat": 1.9}, {"branch": 3, "at": "q = (0, 1/17, 0)", "equivalent_wavevectors": 2, "frequency_cm-1": 17, "speed_km_per_s": 3.3, "lifetime_ps": 70, "percent_of_heat": 1.7}, {"branch": 3, "at": "q = (1/3, 0, 0)", "equivalent_wavevectors": 2, "frequency_cm-1": 20, "speed_km_per_s": 2.9, "lifetime_ps": 62, "percent_of_heat": 1.6}, {"branch": 3, "at": "q = (1/3, 1/17, −1/9)", "equivalent_wavevectors": 4, "frequency_cm-1": 22, "speed_km_per_s": 2.5, "lifetime_ps": 54, "percent_of_heat": 1.5}, {"branch": 3, "at": "q = (0, 1/17, 1/9)", "equivalent_wavevectors": 4, "frequency_cm-1": 21, "speed_km_per_s": 3.0, "lifetime_ps": 42, "percent_of_heat": 1.5}, {"branch": 2, "at": "q = (0, 1/17, 1/9)", "equivalent_wavevectors": 4, "frequency_cm-1": 13, "speed_km_per_s": 1.9, "lifetime_ps": 76, "percent_of_heat": 1.1}, {"branch": 2, "at": "q = (1/3, 0, −1/9)", "equivalent_wavevectors": 2, "frequency_cm-1": 9, "speed_km_per_s": 1.6, "lifetime_ps": 120, "percent_of_heat": 0.9}], "heat_capacity_weighted_anharmonic_linewidth_percent_of_frequency": 1.7, "cubic_forces_at_classical_thermal_displacements_percent_of_harmonic": 23, "four_phonon_percent_of_heat_carrying_phonons_scattering": 13, "tunnelling_percent_of_conductivity": 3}, "structure": {"cell": {"a": 17.125, "b": 3.82, "c": 7.873, "beta": 106.31}, "sites": [["Mn", "4i", 0.3361, 0, 0.6719], ["Ti", "2a", 0, 0, 0], ["Te", "4i", 0.167, 0, 0.085], ["Te", "4i", 0.1715, 0, 0.5767], ["Te", "4i", 0.5008, 0, 0.7461]], "relaxed_in": "r²SCAN+rVV10", "starting_structure": "a guess, made by putting other elements into another crystal's structure, and relaxing or resizing it with learned potentials"}, "ground_state": {"method": "r²SCAN+rVV10", "program": "dft", "energy_above_hull_meV_per_atom": 29, "magnetic_order": "ferromagnetic"}, "notes_on_the_results": {"notes": ["Its phonons live so long that scattering by electrons, which is left out, may well dominate. So the conductivity may be several times too high, and fall too fast with temperature.", "The direction of the lowest principal value lies 32° from c.", "In r²SCAN+rVV10 the crystal has no gap, or one of under 0.1 eV. Heat that electrons carry, which is most of a good metal's, is left out, and so is their scattering of phonons. In our test, InAs, InSb and black phosphorus, whose calculated gaps are under 0.1 eV, came within 13% of their measured conductivities. Cu, TiC and θ-TaN came within 15% of the lattice's part in published calculations that have that scattering, but W was 4 times as high. Al was about 2 to 3.5 times as high as published even without it. TiN, HfN, TaC and NbC, which were checked for their high values, were 4 to 9 times as high as published lattice parts.", "The conductivity would be 19% higher without four-phonon scattering, and 6% lower in the relaxation-time approximation.", "Our own correction for the longest sound waves, which phono3py's mesh samples poorly, gives 9% of the conductivity.", "The grains' walls are taken to scatter every phonon. The conductivity in grains includes 0.09 W/(m K) of tunnelling, which was calculated again with the walls' scattering added to the modes' widths. The values by axis within one grain include tunnelling.", "By the fitted force constants, the lowest optical mode at Γ is 48 cm⁻¹, moving the atoms mostly along b, with 80% of its kinetic energy on Te (50% on Te3 and 25% on Te2) and 15% on Ti; and the lowest mode of the waves that double the cell, at q = (1, 0, 1/2), is 16 cm⁻¹, moving the atoms mostly along b, with 83% of its kinetic energy on Te (34% on Te3 and 25% on Te2) and 10% on Mn. Under 40 cm⁻¹ the fit can be off by tens of cm⁻¹, and can hide a weak instability. A mode can be low because its atoms are heavy, so these shares needn't show which atom is held most loosely.", "A separate calculation of its harmonic spectrum, by frozen waves, found no imaginary mode at its own wavevectors."]}, "run_times": {"this_property": ["Drawing of randomly displaced supercells: 2 s on 4 vCPUs (AMD EPYC).", "r²SCAN+rVV10 single point, 162 runs (spin-polarised): from 30 s (27 atoms, 3×3×3 k-mesh) to 2.4 min (45 atoms, 40 k-points) on 16 vCPUs, summing to 3.0 h.", "phono3py and FourPhonon, phonon Boltzmann transport with three-phonon scattering and randomly sampled four-phonon processes, after a fit of force constants to given forces (9 atoms, 918 three-phonon q-points): 4.5 min on 16 vCPUs (AMD EPYC).", "Together these used 49 vCPU-hours."]}}